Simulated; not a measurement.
{"formula": "RbGd2CuTe4", "space_group": "Cmcm", "property": "altermagnetism and spin splitting", "method": {"name": "r²SCAN+rVV10", "program": "dft", "known_error": "Its classing of a given order agreed with a second analysis for all 137 antiferromagnets in our tests, so it is as sure as the calculated order and structure."}, "notes": ["The values leave out spin–orbit coupling.", "The remaining notes are on the crystal's structure and ground state.", "Without spin–orbit coupling, a narrow gap in r²SCAN+rVV10 of a compound of Sb, Te, Hg or Tl can be too wide as well as too narrow.", "With spin–orbit coupling a gap in r²SCAN+rVV10 is usually too narrow, so it needn't be nearer the real one than the gap without.", "r²SCAN+rVV10 can choose the wrong magnetic order, or give one to a crystal that really has none."], "structure": {"cell": {"a": 4.402, "b": 15.197, "c": 15.386}, "sites": [["Rb", "4c", 0, 0.1101, 0.25], ["Gd", "8f", 0, 0.3651, 0.0636], ["Cu", "4c", 0, 0.8385, 0.25], ["Te", "4a", 0, 0, 0], ["Te", "4c", 0, 0.4319, 0.25], ["Te", "8f", 0, 0.2659, 0.6136]], "relaxed_in": "r²SCAN+rVV10", "starting_structure": "a calculated one, made by putting other elements into a structure from the Materials Project or the Crystallography Open Database and relaxing it with the learned potential PET-OMat"}, "values": {"is_altermagnet": false, "largest_spin_moment_within_a_sphere_μB": 7.02, "best_other_order_less_best_altermagnet_meV_per_magnetic_atom": -3.3}, "ground_state": {"method": "r²SCAN+rVV10", "program": "dft", "energy_above_hull_meV_per_atom": 0, "magnetic_order": "antiferromagnetic"}, "notes_on_the_results": {"notes": ["In the calculated order, spins are parallel out to 4.40 Å, and opposed in all of the Gd–Gd pairs at 4.54 Å and in all at 4.57 Å. The real crystal's pattern can be another.", "It isn't an altermagnet, since an inversion takes one spin's atoms to the other's, which makes the two spins' bands the same at every k-point. Of the orders that were searched, the best altermagnet lies 3.3 meV per Gd higher. That compares the best order of each sort on the structure and k-points of the search's rougher runs, and so leaves out what each gains by relaxing."]}}